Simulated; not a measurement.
{"formula": "La2Ni3Si6", "space_group": "Cmmm", "property": "electric field gradients and quadrupole couplings", "method": {"name": "r²SCAN", "program": "our DFT code", "known_error": "In our tests on 74 crystals, 83 quadrupole couplings of various elements lay typically 10% from the measured ones, and within 25% four times in five, though small ones can be far off."}, "notes": ["The gradients are for atoms at rest. Vzz is the tensor's principal value of largest size. A coupling is the size of eQVzz/h, for the isotope's tabulated quadrupole moment Q (Stone, IAEA, INDC(NDS)-0833, 2021). A site's number counts its element's sites in the structure's order."], "caution": "Some of these results are doubtful; see the notes after them.", "structure": {"cell": {"a": 4.058, "b": 21.705, "c": 4.129}, "sites": [["La", "4i", 0, 0.1661, 0], ["Ni", "2a", 0, 0, 0], ["Ni", "4j", 0, 0.39, 0.5], ["Si", "4i", 0, 0.4427, 0], ["Si", "4j", 0, 0.0572, 0.5], ["Si", "4j", 0, 0.2815, 0.5]], "relaxed_in": "r²SCAN", "starting_structure": "a guess, made by putting other elements into another crystal's structure, and relaxing or resizing it with learned potentials"}, "values": {"sites": {"La": {"Vzz_1e21_V_per_m2": 6.55, "asymmetry": 0.59, "Vzz_axis": "along b", "isotope": "139La", "quadrupole_coupling_size_MHz": 32.6, "highest_NQR_line_MHz": 6.74}, "Ni1": {"Vzz_1e21_V_per_m2": 1.81, "asymmetry": 0.77, "isotope": "61Ni", "quadrupole_coupling_size_MHz": 7.09, "highest_NQR_line_MHz": 3.88}, "Ni2": {"Vzz_1e21_V_per_m2": -2.2, "asymmetry": 0.58, "isotope": "61Ni", "quadrupole_coupling_size_MHz": 8.61, "highest_NQR_line_MHz": 4.54}, "Si1": {"Vzz_1e21_V_per_m2": -2.5, "asymmetry": 0.18}, "Si2": {"Vzz_1e21_V_per_m2": -2.5, "asymmetry": 0.94}, "Si3": {"Vzz_1e21_V_per_m2": 2.87, "asymmetry": 0.03}}}, "ground_state": {"method": "r²SCAN", "program": "our DFT code", "energy_above_hull_meV_per_atom": 0, "magnetic_order": "none"}, "notes_on_the_results": {"notes": ["The gradient at Ni1 and Ni2 is less sure than the known error says. In our repeats of gradients over 0.3 × 10²¹ V/m² that passed our other checks, our DFT code's and VASP's sizes differed by over a quarter at 17 of 48 sites of Ni and 12 of 44 of Ir, against 4% of all others.", "At Ni1, Ni2, Si1, Si2 and Si3, a coarser mesh of k-points may change the gradient by up to a quarter, or by 0.04 × 10²¹ V/m² where it is small.", "Where the asymmetry is near 1, Vzz's sign and axis say little."]}, "run_times": {"this_property": ["Our DFT code, r²SCAN single point with electric field gradients, 2 runs (11 atoms): 10 s (560 k-points) and 16 s (1,404 k-points) on 16 vCPUs (AMD EPYC)."]}}